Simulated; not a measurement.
{"material": "amorphous Sb₂₅As₁₂Se₅₁S₁₂", "family": "selector and phase-change alloys", "design": {"base": "Se", "second": "Sb", "second_percent": 25, "third": "As", "third_percent": 12, "fourth": "S", "fourth_percent": 12}, "nominal_atomic_percent": {"As": 12.0, "S": 12.0, "Sb": 25.0, "Se": 51.0}, "method": "One cell of this glass. A learned potential (a NEP) made a melt of about 100 atoms at 1400 K. The DFT code then cooled it on r²SCAN+rVV10's own forces, from 1200 to 300 K at 14 K/ps under 0.3 GPa, at Γ, with large-core PAW datasets, a cutoff of 300 eV, a smearing of 0.15 eV, steps of 7 fs and a loose convergence of the electrons. It then relaxed the atoms and the volume at 0 K, with its usual datasets. One cell's values scatter about the glass's. The load was chosen to bring six trial glasses near their measured densities when a learned potential cooled them. So fast a quench leaves more disorder than a real glass has, and the composition may really crystallise or unmix. The DFT code calculated the cells in r²SCAN+rVV10 at Γ, without spin. A cell counts as relaxed if no force is over 0.15 eV/Å. A learned potential proposes how the ions follow a strain or a field, and directions in which it slides are pinned. That can leave one cell's modulus a fifth too high. The moduli are Voigt's averages, an upper bound. Neighbours are counted within 0.4 Å of the sum of their covalent radii but not across four-membered rings, and their means are over the atoms. The mean bond length averages each kind of bond's median. The formation energy is from the elements' crystals, in the same build and at the same cutoff but on their own k-meshes, with no correction. The electrons' responses are plain r²SCAN's. ε∞ and the Born charges are by perturbation theory, on a shifted 2×2×2 mesh. The spectrum is the DFT code's, of independent electrons on a 2×2×2 mesh, with the empty bands raised by HSE06's shift. Tauc's line is fitted where α is 100,000 to 400,000 per cm. The index is at 1550 nm, from that spectrum alone. The index leaves out the defects' absorption, below the Tauc gap or under 0.25 eV in r²SCAN. From that cut up to the foot of the range of Tauc's fit, or to 0.2 eV above the cut if that is higher, ε₂ is capped by a curve of Tauc's form, (1 − cut/E)², which is scaled to meet the spectrum there, so that ε₂ falls to zero with no step. That shape is a choice. The cut, and the share of ε₂ that the cap keeps, are the whole glass's. A nearly gapless cell's index can be a fifth from the others'. In plain r²SCAN this cell's gap is 0.86 eV at Γ, but 0.71 eV on the spectrum's mesh, so a gap at Γ overstates its band gap.", "check_against_measurements": "None of these values has been checked against measurements.", "atoms_in_the_cell": {"As": 12, "S": 12, "Sb": 24, "Se": 50}, "density_g_per_cm3": 4.634, "youngs_modulus_gpa": null, "mean_coordination": 2.449, "mean_bond_length_angstrom": 2.531, "formation_energy_ev_per_atom": -0.117, "static_dielectric_constant": 18.746, "refractive_index": 3.009, "tauc_gap_ev": 1.381, "bulk_modulus_gpa": null, "shear_modulus_gpa": null, "electronic_dielectric_constant": 9.128, "hse06_gap_between_levels_at_gamma_ev": 1.206, "failures": [], "structure_relaxed_by_dft": {"cubic_cell_side_angstrom": 14.297, "positions_angstrom": {"As": [[9.239, 6.606, 2.24], [3.38, 10.295, 13.912], [11.352, 2.576, 7.461], [0.068, 13.381, 12.981], [13.162, 4.959, 9.597], [7.988, 10.209, 1.325], [2.71, 12.264, 4.963], [7.884, 3.971, 12.942], [2.821, 6.149, 13.717], [2.601, 4.559, 4.737], [6.367, 10.743, 4.101], [13.474, 11.111, 9.213]], "S": [[5.625, 4.194, 13.158], [0.349, 4.299, 4.572], [0.878, 11.701, 3.726], [3.854, 4.746, 10.278], [2.658, 10.626, 6.608], [2.895, 13.808, 1.48], [1.026, 4.817, 13.977], [14.007, 2.065, 10.833], [11.446, 11.988, 8.849], [12.246, 13.666, 12.303], [8.422, 13.888, 8.028], [9.234, 9.885, 13.792]], "Sb": [[14.026, 6.371, 5.854], [4.808, 5.504, 7.598], [8.494, 7.928, 5.627], [10.085, 0.179, 4.519], [7.694, 11.505, 7.458], [7.559, 10.397, 11.874], [5.439, 3.786, 2.409], [10.891, 11.139, 11.107], [2.488, 1.747, 0.422], [5.332, 7.961, 2.094], [14.149, 13.922, 4.033], [7.953, 4.378, 5.52], [6.806, 13.881, 9.789], [10.506, 13.133, 0.587], [12.952, 0.464, 9.347], [5.229, 13.87, 2.096], [5.702, 6.088, 11.347], [14.014, 6.004, 1.512], [5.065, 1.892, 5.972], [10.227, 6.643, 14.063], [3.124, 8.556, 5.355], [4.763, 2.473, 10.963], [12.209, 9.51, 4.678], [12.092, 2.289, 12.401]], "Se": [[9.895, 1.827, 10.851], [4.352, 12.265, 12.868], [12.546, 11.842, 1.664], [11.826, 6.907, 4.515], [2.921, 1.162, 12.209], [13.123, 7.395, 10.02], [3.099, 6.643, 1.83], [6.28, 7.648, 8.901], [11.886, 8.398, 8.325], [1.54, 14.167, 5.991], [2.667, 7.063, 7.488], [3.112, 1.187, 9.274], [3.041, 3.374, 6.896], [10.766, 2.699, 5.115], [13.644, 1.959, 7.261], [8.302, 6.751, 8.026], [9.2, 9.295, 10.243], [8.82, 12.714, 11.645], [3.197, 2.641, 3.438], [7.478, 2.687, 3.595], [10.877, 0.895, 2.149], [5.243, 8.764, 13.922], [7.888, 4.838, 10.696], [0.782, 8.144, 4.215], [1.292, 7.8, 12.804], [12.339, 4.121, 2.015], [7.18, 6.245, 1.035], [10.085, 9.951, 6.217], [12.064, 13.04, 5.394], [5.669, 1.753, 0.726], [6.486, 12.743, 5.463], [4.208, 10.618, 3.066], [2.585, 9.475, 11.79], [4.581, 0.042, 7.848], [12.548, 7.652, 0.165], [6.271, 9.29, 6.1], [6.918, 2.945, 7.474], [10.621, 4.116, 0.385], [5.849, 11.494, 9.369], [8.666, 12.323, 2.318], [5.759, 5.793, 4.998], [9.437, 8.96, 2.815], [13.939, 11.281, 14.169], [13.63, 9.524, 7.116], [12.013, 4.856, 11.655], [0.589, 12.981, 9.203], [6.201, 12.601, 14.25], [11.46, 4.98, 7.775], [14.273, 0.822, 0.349], [8.321, 1.568, 12.583]]}}, "notes_on_the_results": {"why_null": "Values of youngs_modulus_gpa, bulk_modulus_gpa and shear_modulus_gpa that aren't known to be sound are left out."}, "run_times": ["melt and quench on a learned NEP in LAMMPS, and an anneal on PET-MAD-S 1.6, of which only 4 hot melts are used here, 6 runs (98 to 102 atoms): 731 to 1,021 s each on 4 vCPUs (AMD EPYC, Intel Xeon).", "r²SCAN+rVV10 dynamics in the DFT code, for one of a quench's four stages, 16 runs (98 to 102 atoms): 275 to 356 s each on one H100.", "r²SCAN+rVV10 relaxation, 4 runs (98 to 102 atoms): 417 to 554 s each on 8 vCPUs (Intel Xeon).", "r²SCAN optical spectrum and HSE06 levels in the DFT code, 4 runs (98 to 102 atoms): 288 to 374 s each on 16 vCPUs (Intel Xeon).", "r²SCAN+rVV10 elastic constants in the DFT code, with the ions' moves proposed by the learned potential PET-MAD-S 1.6, 4 runs (98 to 102 atoms): 147 to 533 s each on 16 vCPUs (AMD EPYC, Intel Xeon).", "r²SCAN response to a field in the DFT code, 4 runs (98 to 102 atoms): 23 to 36 s each on one H100.", "r²SCAN+rVV10 force constants in the DFT code, along moves proposed by the learned potential PET-MAD-S 1.6, 4 runs (98 to 102 atoms): 121 to 262 s each on 16 vCPUs (AMD EPYC, Intel Xeon)."]}